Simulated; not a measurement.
{"formula": "Sc4PdAgZn2", "space_group": "R-3m", "property": "orbital make-up of the electronic states", "method": {"name": "r²SCAN, with Löwdin's projections of the states", "program": "our DFT code", "known_error": "In our tests on 61 crystals, our DFT code and VASP agreed within 0.05 eV on a centre and 1 point on a share nine times in ten, but another choice of orbitals often changes a share by 10 to 60% of itself, and typically moves a centre by 0.1 eV, or by 0.3 for an early metal's d and 0.7 for a metal's p."}, "notes": ["Our DFT code projects the states on free atoms' orbitals, made orthogonal by Löwdin's method, and our own script averages over energy, so counts and shares are approximate.", "A shell's centre is the mean energy of the middle 80% of its filled states, over all its element's atoms, and its marks are the means around their 10% and 90% points. Its count includes its share of the bonds, so a formally empty shell has one too.", "In our tests against measurement (in arXiv:1505.05245 and arXiv:2007.11150), r²SCAN put the d states of Zn and Cd 1.6 to 3.2 eV too high.", "Energies are from the Fermi level, and states are counted down to −12 eV, or −17 for Sc 3d and Zn 3d. A shell may have gaps between its marks, so its centre is a mean and needn't be a level. Weight in a distant band can pull a mark far out, and the centre too.", "Densities of states are of both spins, and are converged to about 5%, except beside narrow peaks and in dips. Those at the Fermi level are averaged over about 0.1 eV, so beside a steep edge they take in its tail.", "The rest of the states lies in shells that aren't named, such as most elements' outer s, or in no orbital, as between the atoms. Most metals' empty p shells aren't projected on, so their neighbours' counts and shares take in part of that weight.", "The d shell of Sc is wide enough to take in part of the neighbours' states, so its weight in the filled states and at the Fermi level can be too high."], "structure": {"cell": {"a": 4.735, "c": 23.153}, "sites": [["Sc", "6c", 0, 0, 0.1219], ["Sc", "6c", 0, 0, 0.3724], ["Pd", "3a", 0, 0, 0], ["Ag", "3b", 0, 0, 0.5], ["Zn", "6c", 0, 0, 0.2478]], "relaxed_in": "r²SCAN", "starting_structure": "a calculated one from the Alexandria database"}, "values": {"filled_shells": {"Sc 3d": {"electrons_per_atom": 2.0, "centre_eV": -1.79, "lower_mark_eV": -4.8, "upper_mark_eV": -0.3}, "Pd 4d": {"electrons_per_atom": 9.3, "centre_eV": -3.64, "lower_mark_eV": -4.2, "upper_mark_eV": -2.8}, "Ag 4d": {"electrons_per_atom": 9.7, "centre_eV": -5.37, "lower_mark_eV": -5.8, "upper_mark_eV": -4.8}, "Zn 3d": {"electrons_per_atom": 9.9, "centre_eV": -7.32, "lower_mark_eV": -7.4, "upper_mark_eV": -7.3}}, "states_at_the_fermi_level_per_eV_per_atom": 0.64, "mean_states_per_eV_per_atom_in_ranges_from_the_fermi_level": {"−1.5 to 0 eV": 0.62, "−0.3 to 0 eV": 0.6, "0 to 0.3 eV": 0.69, "0 to 1.5 eV": 1.01}, "shares_at_the_fermi_level_percent": {"Sc 3d": 65, "Pd 4d": 4, "Ag 4d": 2, "the rest": 30}, "states_at_the_fermi_level_per_eV_per_atom_of_its_element": {"Sc 3d": 0.82, "Pd 4d": 0.19, "Ag 4d": 0.08, "Zn 3d": 0.011}}, "ground_state": {"method": "r²SCAN", "program": "our DFT code", "energy_above_hull_meV_per_atom": 14, "magnetic_order": "none"}, "notes_on_the_results": {"notes": ["Within 1.5 eV of the Fermi level the density of states, per eV and atom and averaged over about 0.1 eV, is highest (1.60) at +0.60 eV. It stays above half of that from +0.28 to +0.78 eV. Within 1.5 eV of the Fermi level it is lowest (0.32) at +0.90 eV."]}, "run_times": {"this_property": ["Our DFT code, r²SCAN single point with density of states (8 atoms, 9×9×9 k-mesh, 16×16×16 k-mesh for the density of states): 22 s on 16 vCPUs (AMD EPYC)."]}}